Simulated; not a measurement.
{"formula": "LiIrSn4", "space_group": "I4/mcm", "property": "Mössbauer parameters", "of": {"nucleus": "119Sn"}, "method": {"name": "r²SCAN", "program": "dft", "known_error": "In our tests its isomer shifts missed 27 measured ones by 0.12 mm/s on average, and its splittings were typically a quarter off, and too large for tin(II)."}, "notes": ["The parameters are for atoms at rest. Velocities are for the γ ray of 23.87 keV. The splitting has the sign of eQVzz, for the excited level's tabulated quadrupole moment Q of −132 mb (Stone, IAEA, INDC(NDS)-0833, 2021).", "The isomer shift is against CaSnO₃ or SnO₂, from the density at the nucleus by a straight line that is fitted to the measured shifts of 27 sites. How well it ranks similar crystals hasn't been tested.", "Spin–orbit coupling is left out, which can move the gradients at and beside Ir and Sn. In our tests it moved some heavy elements' by next to nothing, and Bi's in Bi₂Se₃ by over half.", "Where the asymmetry is near 1, the signs and Vzz's axis say little."], "values": {"sites": {"Sn": {"isomer_shift_mm_per_s": 2.13, "quadrupole_splitting_mm_per_s": 0.6, "Vzz_1e21_V_per_m2": -6.41, "asymmetry": 0.9, "Vzz_axis": "at right angles to c"}}}, "structure": {"cell": {"a": 6.62, "c": 11.399}, "sites": [["Li", "4c", 0, 0, 0], ["Ir", "4a", 0, 0, 0.25], ["Sn", "16l", 0.1578, 0.6578, 0.135]], "relaxed_in": "r²SCAN", "starting_structure": "a measured one from the Crystallography Open Database"}, "ground_state": {"method": "r²SCAN", "program": "dft", "energy_above_hull_meV_per_atom": 0, "magnetic_order": "none"}, "notes_on_the_results": {"notes": ["At Sn, a coarser mesh of k-points changes the quadrupole splitting by 0.04 mm/s.", "By Löwdin's projections, Sn's valence shell holds 1.49 s and 2.64 p electrons, of which the p orbital along the axis of Vzz holds 0.96 electrons, and the two across it 0.84 each on average. These counts move charge from anions to cations, so they compare only between sites with like neighbours, and to about 0.03 electron. In our tests an imbalance of under 0.2 electron followed the gradient poorly. In a few test crystals an s electron was worth about +3.6 mm/s of shift, and a p electron −0.4."]}, "run_times": {"this_property": ["r²SCAN single point with electric field gradients (12 atoms, 800 k-points): 10 s on 16 vCPUs (AMD EPYC).", "r²SCAN single point with electric field gradients (12 atoms, 432 k-points): 19 s on 4 vCPUs (AMD EPYC).", "r²SCAN single point (12 atoms, 432 k-points): 49 s on 4 vCPUs (AMD EPYC).", "Together these used 7.2 vCPU-minutes."]}}